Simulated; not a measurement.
{"material": "amorphous Ge₃₅S₃₅Te₃₀", "nominal_atomic_percent": {"Ge": 35.0, "S": 35.0, "Te": 30.0}, "how_its_cells_were_made": "A learned potential (a NEP) cooled 6 melts of about 100 atoms (starting temperature 1200 K) at 0.7 K/ps, under 0.3 GPa, and another, PET-MAD, annealed them. VASP, in r²SCAN+rVV10 without spin, then relaxed each glass's atoms and volume at 0 K. The melts were cooled under a load, which was chosen to bring six trial glasses near their measured densities. So fast a quench leaves more disorder than a real glass has, and the composition may really crystallise or unmix.", "cell": "Number 5 of 6. One cell's values scatter about the glass's.", "atoms_in_the_cell": {"Ge": 35, "S": 35, "Te": 30}, "structure": {"method": "A learned potential's quench, last relaxed in r²SCAN+rVV10 by our DFT code.", "cubic_cell_side_angstrom": 14.464, "positions_angstrom": {"Ge": [[7.78, 6.28, 7.07], [7.73, 9.69, 2.28], [4.57, 12.62, 7.08], [13.64, 1.13, 5.97], [13.13, 3.13, 7.44], [12.4, 5.09, 0.73], [2.61, 9.06, 7.14], [7.82, 2.81, 7.6], [10.02, 7.84, 9.61], [7.09, 0.05, 5.63], [10.63, 14.4, 11.16], [8.53, 2.85, 3.8], [0.63, 6.87, 1.87], [6.04, 0.59, 2.07], [7.96, 14.0, 8.83], [0.78, 14.14, 7.17], [13.36, 12.6, 9.61], [0.3, 10.58, 9.92], [7.48, 5.99, 4.6], [14.05, 9.71, 4.47], [0.83, 4.38, 5.2], [7.88, 9.47, 11.99], [12.59, 12.47, 6.08], [6.35, 7.47, 14.41], [3.85, 11.88, 0.96], [0.24, 10.78, 2.22], [0.73, 13.64, 0.28], [5.63, 8.91, 5.12], [13.75, 8.48, 9.19], [4.07, 1.03, 13.15], [9.14, 7.7, 1.98], [12.42, 1.05, 0.75], [6.7, 1.1, 13.0], [4.61, 4.44, 13.59], [8.82, 11.62, 13.92]], "S": [[12.36, 12.82, 11.55], [3.56, 9.78, 5.13], [5.87, 13.35, 8.95], [9.82, 7.05, 7.46], [6.46, 7.76, 12.2], [0.42, 14.23, 9.38], [6.97, 4.73, 8.44], [6.93, 11.35, 12.7], [8.32, 1.71, 9.45], [6.83, 2.09, 0.66], [0.88, 2.98, 8.23], [11.67, 9.29, 9.15], [5.9, 9.37, 1.05], [11.73, 12.89, 8.09], [7.29, 10.22, 4.42], [5.67, 7.08, 3.87], [2.09, 4.18, 7.06], [8.84, 13.8, 6.75], [12.23, 14.29, 4.82], [8.13, 6.29, 0.57], [13.26, 4.86, 5.99], [9.12, 12.84, 10.25], [4.49, 6.32, 0.36], [0.17, 1.27, 14.43], [6.66, 4.08, 3.8], [0.32, 12.07, 6.33], [9.75, 9.64, 13.21], [5.63, 13.09, 4.98], [6.13, 1.87, 6.5], [9.52, 6.66, 3.92], [0.22, 5.39, 0.29], [8.42, 9.44, 9.82], [7.96, 0.6, 3.56], [5.86, 13.05, 1.18], [8.86, 11.51, 1.71]], "Te": [[1.85, 12.94, 2.62], [11.53, 10.5, 4.86], [3.92, 1.54, 3.19], [1.99, 7.86, 11.61], [3.15, 0.46, 6.77], [10.09, 6.1, 11.44], [2.18, 6.09, 3.82], [1.96, 9.0, 1.17], [14.2, 6.51, 10.8], [9.79, 13.95, 13.76], [2.89, 1.95, 10.99], [0.56, 10.07, 12.47], [2.69, 10.94, 8.96], [3.19, 2.74, 0.69], [0.34, 7.77, 6.9], [6.66, 3.73, 12.25], [13.26, 3.0, 11.17], [11.55, 3.04, 13.34], [0.65, 2.1, 4.0], [11.55, 4.36, 9.43], [11.48, 8.53, 1.08], [2.77, 13.14, 13.12], [6.17, 8.36, 7.67], [2.5, 4.48, 12.05], [12.91, 7.5, 3.24], [12.33, 3.06, 2.76], [13.2, 12.01, 0.4], [3.83, 6.84, 7.74], [9.74, 3.35, 1.63], [9.85, 3.24, 6.01]]}}, "density": {"method": "The volume that VASP's r²SCAN+rVV10 gave after the learned potential's quench.", "known_error": "It was about 4% under the measured density in 32 chalcogenide glasses and films.", "g_per_cm3": 4.11}, "thermal_conductivity": {"method": "Calculated by the harmonic theory of Allen and Feldman, in r²SCAN+rVV10 without spin, by our plane-wave PAW DFT code. That relaxed the cell's atoms again at its volume, to 0.003 eV/Å, and found its force constants by perturbation theory, at 300 eV and Γ. They were interpolated to 4×4×4 wavevectors, with the long-ranged forces of the Born charges. A mode's diffusivity sums its couplings to the others by the heat flux, and we gave that sum's delta function a Gaussian's standard deviation of 0.46 meV, which is four spacings of the lower half of the modes. The modes have Bose–Einstein statistics, and the structure is frozen at every temperature. Anharmonicity, the long free paths of sound waves, any electrons' heat and a film's interfaces are left out.", "known_error": "It usually reads low, and it failed its check on changes. For about 35 chalcogenide glasses and films at room temperature, it gave a median of about 0.75 of the measured value, and 0.6 to 1.15 for eight in ten. Most bulk selenides read about 0.7, as did Ge₂Sb₂Te₅, the best-measured film, while one laboratory's films and two Te-rich glasses mostly read high. It followed the changes among bulk Ge–Ga–Se glasses, but among like tellurides it did worse than assuming none. Other temperatures are unchecked, and many such glasses soften or crystallise below 600 K.", "at_300_k_w_per_m_k": 0.145, "along_x_y_and_z_at_300_k_w_per_m_k": [0.134, 0.16, 0.139], "by_temperature_w_per_m_k": {"100 K": 0.128, "150 K": 0.137, "200 K": 0.141, "250 K": 0.143, "300 K": 0.145, "400 K": 0.146, "500 K": 0.147, "600 K": 0.147}}, "dielectric_response": {"method": "Perturbation theory in r²SCAN+rVV10 by our DFT code, on one shifted k-point, with the ions' part from the harmonic modes at Γ. One soft mode can dominate that part in a cell.", "known_error": "These weren't checked against measurements, and defect levels in a quenched cell's gap can inflate them. In 99 chalcogenide cells the electronic constant was a median 6% above that of a method in VASP, and the static one 9%. In this cell, the program warned that the k-points may be too few for this response.", "electronic_dielectric_constant": 9.06, "static_dielectric_constant": 14.2, "mean_born_charges_e": {"Ge": 2.27, "S": -1.76, "Te": -0.6}}, "run_times": ["r²SCAN+rVV10 relaxation, perturbation theory with a field and Allen–Feldman sums in our DFT code (100 atoms): 854 s on 16 vCPUs (AMD EPYC)."]}